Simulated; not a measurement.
{"formula": "Ba4CaMn2MoO12", "space_group": "R3m", "property": "band gap and magnetic moments under pressure", "method": {"name": "r²SCAN+U (U = 1.7 eV on Mn and 2.7 eV on Mo), from cells of slightly less and more volume with the shape and atoms relaxed, at 0 K", "program": "dft", "known_error": "In our tests of r²SCAN on nine mostly stiff crystals without moments, the gap's dE/d ln V was on average 1.0 eV from the measured one and its dE/dP 7 meV per GPa, though a soft crystal's error per GPa can be many times that, and those tests say nothing of a magnet's slopes."}, "notes": ["The remaining notes are on the crystal's structure and ground state.", "In our tests on oxides, the gap in r²SCAN with a U missed measured ones by 0.5 eV on average, and was about as often too wide as too narrow.", "r²SCAN+U can choose the wrong magnetic order, or give one to a crystal that really has none."], "caution": "Some of these results are doubtful; see the notes after them.", "structure": {"cell": {"a": 5.85, "c": 29.124}, "sites": [["Ba", "3a", 0, 0, 0], ["Ba", "3a", 0, 0, 0.1431], ["Ba", "3a", 0, 0, 0.4052], ["Ba", "3a", 0, 0, 0.5727], ["Ca", "3a", 0, 0, 0.2801], ["Mn", "3a", 0, 0, 0.6873], ["Mn", "3a", 0, 0, 0.7736], ["Mo", "3a", 0, 0, 0.8651], ["O", "9b", 0.1469, 0.8531, 0.7344], ["O", "9b", 0.1581, 0.8419, 0.8947], ["O", "9b", 0.182, 0.818, 0.32], ["O", "9b", 0.1882, 0.8118, 0.4832]], "relaxed_in": "r²SCAN+U (U = 1.7 eV on Mn and 2.7 eV on Mo)", "starting_structure": "a calculated one from the Materials Project"}, "values": {"gap_slope_with_pressure_meV_per_GPa": 3.4, "gap_slope_with_log_volume_eV": -0.34, "least_direct_gap_slope_with_log_volume_eV": -0.19, "log_moment_slope_with_log_volume": 0.28, "hydrostatic_bulk_modulus_GPa": 101}, "ground_state": {"method": "r²SCAN+U", "program": "dft", "energy_above_hull_meV_per_atom": 11, "band_gap_eV": 2.37, "magnetic_order": "antiferromagnetic"}, "notes_on_the_results": {"notes": ["With 2% less and more volume (steps of 0.02 in ln V), and the shape and atoms relaxed, in the same magnetic order, the pressure changes by +2.12 and −1.91 GPa, which is a bulk modulus of 101 GPa. Each 1% of volume changes a by 0.34% and c by 0.32%.", "The r²SCAN+U gap changes by +5 meV when squeezed and by −8 meV when stretched, so dE/d ln V is −0.34 eV and dE/dP is 3.4 meV per GPa.", "The least direct gap changes by +3 meV when squeezed and by −5 meV when stretched, so its dE/d ln V is −0.19 eV and its dE/dP is 1.9 meV per GPa.", "The integral of the spin density's size, which is 0.34 μB per atom, changes by −0.55% when squeezed and by +0.56% when stretched, so d ln m/d ln V is 0.28.", "A slope of under 1 eV in the volume is within the method's error, so even its sign is unsure."]}, "run_times": {"this_property": ["r²SCAN+U relaxation in a fixed cell, 7 runs (40 atoms, 80 k-points, spin-polarised): from 2.2 min (3 steps) to 3.9 min (7 steps) on 16 vCPUs (AMD EPYC), summing to 21 min.", "r²SCAN+U single point with band energies, 3 runs (40 atoms, 80 k-points, spin-polarised): from 1.9 min (bands at 26 k-points) to 2.1 min (bands at 27 k-points) on 16 vCPUs (AMD EPYC), summing to 6.1 min.", "Together these used 7.4 vCPU-hours."]}}